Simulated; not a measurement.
{"formula": "Tl2Ca2US6", "space_group": "C2/m", "property": "electric field gradients and quadrupole couplings", "method": {"name": "r²SCAN+rVV10", "program": "dft", "known_error": "In our tests on 74 crystals, 83 quadrupole couplings of various elements lay typically 10% from the measured ones, and within 25% four times in five, though small ones can be far off."}, "notes": ["The gradients are for atoms at rest. Vzz is the tensor's principal value of largest size. A coupling is the size of eQVzz/h, for the isotope's tabulated quadrupole moment Q (Stone, IAEA, INDC(NDS)-0833, 2021). A site's number counts its element's sites in the structure's order. The gradients are calculated with harder PAW data than usual, which can change the gradients at elements other than U by about a tenth.", "Spin–orbit coupling is left out, which can move the gradients at and beside Tl and U. In our tests it moved some heavy elements' by next to nothing, and Bi's in Bi₂Se₃ by over half.", "The remaining notes are on the crystal's structure and ground state.", "Without spin–orbit coupling, a narrow gap in r²SCAN+rVV10 of a compound of Sb, Te, Hg or Tl can be too wide as well as too narrow.", "With spin–orbit coupling a gap in r²SCAN+rVV10 is usually too narrow, so it needn't be nearer the real one than the gap without."], "caution": "Some of these results are doubtful; see the notes after them.", "values": {"sites": {"Tl": {"Vzz_1e21_V_per_m2": -6.07, "asymmetry": 0.09}, "Ca": {"Vzz_1e21_V_per_m2": 1.02, "asymmetry": 0.01, "isotope": "43Ca", "quadrupole_coupling_size_MHz": 1.01, "highest_NQR_line_MHz": 0.215}, "U": {"Vzz_1e21_V_per_m2": 5.16, "asymmetry": 0.44, "Vzz_axis": "at 46° to its shortest bond (to S)"}, "S1": {"Vzz_1e21_V_per_m2": 1.55, "asymmetry": 0.97, "isotope": "33S", "quadrupole_coupling_size_MHz": 2.6, "highest_NQR_line_MHz": 1.49}, "S2": {"Vzz_1e21_V_per_m2": -1.99, "asymmetry": 0.98, "isotope": "33S", "quadrupole_coupling_size_MHz": 3.34, "highest_NQR_line_MHz": 1.92}}}, "structure": {"cell": {"a": 6.944, "b": 11.933, "c": 7.691, "beta": 108.1}, "sites": [["Tl", "4g", 0, 0.1724, 0], ["Ca", "4h", 0, 0.334, 0.5], ["U", "2c", 0, 0, 0.5], ["S", "4i", 0.2321, 0, 0.2963], ["S", "8j", 0.2201, 0.1525, 0.6988]], "relaxed_in": "r²SCAN+rVV10", "starting_structure": "a calculated one from the Alexandria database"}, "ground_state": {"method": "r²SCAN+rVV10", "program": "dft", "energy_above_hull_meV_per_atom": 60, "magnetic_order": "none"}, "notes_on_the_results": {"notes": ["Where the asymmetry is near 1, Vzz's sign and axis say little."]}, "run_times": {"this_property": ["r²SCAN+rVV10 single point with electric field gradients (11 atoms, 160 k-points, 800 eV cutoff): 42 s on 16 vCPUs (AMD EPYC)."]}}